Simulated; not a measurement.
{"fragment": "F2", "formula": "F2", "face": "TiN(100)", "about": "Part of a network of reactions for the thermal atomic layer deposition of TiN on itself. The slab was cut from the crystal at rev-vdW-DF2's lattice (a = 4.230 Å), and is 6.4 Å thick, with its lowest 50% of atoms held and N and Ti outermost. In rev-vdW-DF2 it had the lowest surface energy of 6 endings with the film's own formula, of 6 low-index faces that aren't polar, each in its smallest cell. In rev-vdW-DF2's tests of this slab with Cl, CO and an adatom, a finer k-mesh than the energies' moved an energy of adsorption by up to 0.03 eV (1.4%), a wider cell (where the site was the same) by 0.010 eV (0.5%), and more held layers by 0.12 eV (6.2%), where the percentages are of those energies' mean size. Its low work function can bring the program's warning of density in the vacuum, but 7.5 Å more vacuum moved the energies of NH₃, NH₂ and Br by under 0.001 eV (0.1% of their binding). Vibrations are taken on a rigid slab, so by the reduced mass the stretch of a bond to one of its N, other than H's, can be a quarter or more too low.", "method": "Plane-wave PAW DFT. rev-vdW-DF2 made the structures and vibrations, from starts that learned potentials proposed, and r²SCAN+rVV10, optB88-vdW and RPBE are single points on those structures. optB88-vdW is close kin to rev-vdW-DF2, so their agreement shows little, and RPBE has no dispersion, so it binds large fragments too weakly. A star marks what is adsorbed. Each fragment is alone in its cell on a clean face, where a film that grows is crowded and rough. Energies are electronic, with no zero-point energy unless they say so. The slab is Ti48N48, with its lowest 48 atoms held, in a cell of 1.07 nm² by 22.5 Å, with a dipole correction. Its k-mesh is 2×2 shifted for structures and 3×3 for energies, which are extrapolated from a Gaussian smearing of 0.2 eV. Each energy had a search for lower electronic states. rev-vdW-DF2's also tested for a magnet, and the other methods have spin only where it found one. Free molecules and solids were relaxed in rev-vdW-DF2 too, in cells and meshes of their own, and each method has one cutoff for them and the slab. Atoms count as bonded within 1.22 times the sum of their covalent radii plus 0.1 Å, and hollows of different stacking aren't told apart. Wavenumbers are with the slab held still, so by the reduced mass the stretch of a bond to one of its atoms is too low, by up to about half where that atom is much the lighter.", "search": "The learned potential PET-MAD relaxed 40 starts, which were made by docking it at random sites. Another learned potential relaxed 48 more starts. DFT relaxed 2 of the proposed structures.", "known_errors": ["Against 9 binding energies of H, O and small molecules on Ru, Rh and Ir, derived from measurements, the mean absolute error was 0.33 eV (29% of the mean size) in rev-vdW-DF2, 0.49 (43%) in r²SCAN+rVV10, 0.33 (29%) in optB88-vdW and 0.29 (25%) in RPBE. In rev-vdW-DF2, all of them were too strong. RPBE's error is mostly that of NH₃ and two alkanes, which it binds too weakly or not at all. In rev-vdW-DF2, 7 differences between them of over 0.2 eV (0.61 on average) were 25% off, and 100% had the right sign. So rev-vdW-DF2 missed our pass mark (0.2 eV and 25%, with differences under 50% off and 85% right in sign). Trends between faces are barely tested. No measured case had a halogen, a precursor or a large ligand, or was on Mo or a compound.", "A random 75 early fragments were searched again, about three times as hard and from another seed. In rev-vdW-DF2 that found a state over 0.1 eV lower (3% of a mean formation energy) in 6 of them, by at most 0.8 eV. The larger ones among them had had about 50 to 65 starts on PET-MAD, where later ones have 112."], "first_starts_that_became_something_else_on_PET-MAD": {"2 F*": 40}, "outcome": "No minimum was found in which it stays whole. In rev-vdW-DF2 the lowest of its starts relaxed to 2 F*.", "run_times": ["a search for a fragment's poses with the learned potential PET-MAD (98 atoms): 112 s on 16 vCPUs (AMD EPYC).", "relaxations with a learned potential, and not DFT (98 atoms): 10 s on one shared H100.", "rev-vdW-DF2 relaxation of a slab, 3 runs (96 to 98 atoms): 72 to 138 s each on 16 vCPUs (AMD EPYC, Intel Xeon).", "rev-vdW-DF2 single point on a slab, with a search for lower electronic states, 2 runs (96 atoms): 50 to 317 s each on 16 vCPUs (AMD EPYC, Intel Xeon).", "r²SCAN+rVV10 single point on a slab, with a search for lower electronic states (96 atoms): 131 s on 16 vCPUs (AMD EPYC).", "optB88-vdW single point on a slab, with a search for lower electronic states (96 atoms): 105 s on 16 vCPUs (Intel Xeon).", "RPBE single point on a slab, with a search for lower electronic states (96 atoms): 47 s on 16 vCPUs (Intel Xeon)."]}